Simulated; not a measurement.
{"formula": "La3Ni2B2N3", "space_group": "I4/mmm", "property": "vacancy", "of": {"defect": "B vacancy", "charge": 0}, "method": {"name": "r²SCAN supercell, relaxed in a fixed cell", "program": "dft", "known_error": "In 25 pure metals the vacancy's energy was 0.3 eV from the measured one on average and up to 1.1 eV off; no alloy or metallic compound was checked, and of magnetic compounds only two oxides, whose O vacancies were 0.3 and 0.9 eV too high."}, "notes": ["It is in a supercell of 90 atoms that repeats every 11.3 Å.", "In the compound the chemical potential of B is at most its element's, and wherever it is lower, the vacancy costs less by as much."], "values": {"formation_energy_with_its_atom_put_in_its_element_eV": 2.24, "the_same_with_no_atom_moved_eV": 2.71, "element_as": "α-rhombohedral B (space group R-3m)", "change_of_net_moment_muB": 0.0}, "structure": {"cell": {"a": 3.761, "c": 19.882}, "sites": [["La", "2a", 0, 0, 0], ["La", "4e", 0, 0, 0.3691], ["Ni", "4d", 0, 0.5, 0.25], ["B", "4e", 0, 0, 0.2006], ["N", "2b", 0, 0, 0.5], ["N", "4e", 0, 0, 0.1279]], "relaxed_in": "r²SCAN", "starting_structure": "a measured one from the Crystallography Open Database"}, "ground_state": {"method": "r²SCAN", "program": "dft", "energy_above_hull_meV_per_atom": 14, "magnetic_order": "none"}, "notes_on_the_results": {"notes": ["Relaxing moves the nearest atom, N, by 0.24 Å outwards.", "A learned potential (PET-OMat) gave DFT its first guess, and found no other low minimum by pushing the atoms around this vacancy."]}, "run_times": {"this_property": ["The learned potential PET-OMat, relaxations of a supercell with a vacancy (89 atoms, 1 defect position): 64 s on 16 vCPUs (AMD EPYC).", "r²SCAN relaxation in a fixed cell, 2 runs (16 k-points, 5 steps): 68 s (90 atoms) and 73 s (89 atoms) on 16 vCPUs (Intel Xeon).", "r²SCAN single point, 4 runs (89 atoms): from 37 s (16 k-points) to 1.8 min (5×5×5 k-mesh) on 16 vCPUs, summing to 5.3 min.", "r²SCAN single point, 2 runs (10 atoms): 10 s (144 k-points) and 30 s (1,125 k-points) on 4 vCPUs (Intel Xeon).", "Together these used 2.4 vCPU-hours.", "Its runs, timed or not, include those on the perfect crystal, but not any shared ones behind its element's energy."]}}